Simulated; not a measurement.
{"material": "anatase TiO₂ with 1 Zn for Ti and 2 Ta for Ti in 16 formula units, in the lowest arrangement found, stress-free", "wanted": "its permittivity, soft modes and gap, as a capacitor's dielectric", "series": ["anatase TiO₂ with 1 M for Ti and 2 Ta for Ti in 16 formula units, in the lowest arrangement found, stress-free: M changes", "anatase TiO₂ with 1 Zn for Ti in 16 formula units, made neutral, in the lowest arrangement found, stress-free: what makes it neutral changes", "anatase TiO₂ with n times 1 Zn for Ti and 2 Ta for Ti, in the lowest arrangement found, stress-free: the share changes", "anatase TiO₂ with 1 Zn for Ti and 2 M for Ti in 16 formula units, in the lowest arrangement found, stress-free: M changes"], "method": "Plane-wave PAW DFT in VASP 6.6.1 (a patched build, r10 and r13), at 0 K and without spin, in a neutral periodic cell, Ti₁₃ZnTa₂O₃₂. It has a cutoff of 600 eV, mostly the GW potentials, a correction for Pulay stress, and 4 k-points, moved a quarter of a step off Γ. The learned potential PET-MAD relaxed all 23 distinct arrangements of the added and missing atoms. It then searched for distortions from 197 shaken starts, and PBEsol relaxed its lowest 6 minima and went on from the lowest. The arrangements had two searches, of which the second and longer favoured symmetric ones, and replaced the first only if PBEsol put it 3 meV per formula unit lower. As the cell repeats, its added Zn and Ta atoms form endless sheets of sites under 4 Å apart. Each functional relaxed the atoms and the lattice itself, and went on downhill wherever a vibration at Γ was unstable, alone or with a strain, whose stiffness was taken from the learned potential. So only distortions with this cell's period were tried. Force constants are by central differences: along all 141 directions in PBEsol, and along the soft and polar ones (24 in r²SCAN+rVV10 and 24 in the LDA) in the others, with PBEsol's between the rest. Optical permittivities and Born charges are by perturbation theory, which VASP doesn't have for meta-GGAs. So each permittivity that is labelled r²SCAN+rVV10 has that functional's structure and forces, but PBEsol's optical part and Born charges on that structure. For fields of 1 MV/cm, the atoms are relaxed at fixed strain under the field's forces on their zero-field Born charges, with the symmetry that the field leaves. Gaps are on a finer mesh through Γ. A hybrid's is for the r²SCAN+rVV10 structure, as PBEsol's gap there plus the hybrid's change from it on a coarse mesh. The dielectric-dependent hybrid is PBE0 with its share of exact exchange set to 1 over PBEsol's mean optical permittivity there. In r²SCAN+rVV10 the force on an atom of Zn has a numerical ripple as it crosses the real-space grid. That was measured by sliding the whole crystal rigidly, at one k-point, and taken off the force constants, though some of it remains in the structure and in the values in a field. ", "definitions": "Permittivities are relative and at fixed strain, for one domain with classical ions at 0 K, and have no part from moving walls, hopping defects or carriers. a, b and c are the conventional axes of the ideal anatase structure, as this cell deforms them. Where it shears them, values along a, b and c are along the three perpendicular directions that lie nearest to them. A mean is a third of the trace. A numerical range is for every force constant being 0.1 eV/Å² stiffer or softer, and a permittivity is given as over a value where a direction that carries a dipole is too flat to resolve. The permittivity between two fields is the change in electric displacement over the change in field, each applied to the relaxed cell. An axis's soft mode is the lowest transverse vibration that gives at least a tenth of the ions' permittivity along it, or else the one that gives most. Where several give about a tenth, a slight change in the forces can change which that is. A negative frequency is an imaginary one. A polar distortion is one that allows a polarisation which the ions on their ideal sites wouldn't, and may be only a dopant's off-centring. Shifts are from the nearest ideal sites, less the anions' mean shift. Their polarisation has no part from the electrons, and includes that of the atoms that move around a dopant or vacancy, which isn't ferroelectricity. Space groups hold within 0.012 Å, and coordinations are Hoppe's effective ones. A cell's framework is the bonds of the cations on Ti's sites, up to 1.3 times each one's mean length. The cell counts as its phase while it keeps most of the ideal framework's bonds, gains few others, and keeps roughly its shape, so it may be tilted, distorted, or rebuilt around a dopant.", "known_errors": ["Against measurements, where the first method is judged by marks that were set beforehand. In these checks alone, a cell with any polar distortion counts as having a 1/ε of 0, since none of the measured crystals is ferroelectric.", "1/ε of rutile, anatase, SnO₂ and GeO₂ at room temperature, in r²SCAN+rVV10, PBEsol and the LDA: 7 values are off by a mean 27%, 31% and 21%, or with signs −23%, −31% and −19% (mark 20%). That misses.", "1/ε of rutile, titanates and BaZrO₃ under 50 K, in r²SCAN+rVV10, PBEsol and the LDA: 6 values are off by a mean 32%, 49% and 31%, or with signs −27%, −49% and −2.7% (mark 20%). That misses.", "1/ε between undoped oxides or their axes, in r²SCAN+rVV10, PBEsol and the LDA: 20 changes are off by 23%, 24% and 26% of their mean size (mark 50%); the sign is right in 20, 20 and 20 of 20 (mark 80%). That passes. Scored again afterwards, with each polar cell's own permittivity: 20 changes are off by 24%, 26% and 26% of their mean size; the sign is right in 20, 19 and 20 of 20.", "1/ε with doping or alloying, in rutile, perovskites and MgO, where Al in rutile has only a sign, in r²SCAN+rVV10, PBEsol and the LDA: 7 changes are off by 132%, 122% and 136% of their mean size (mark 50%); the sign is right in 8, 5 and 7 of 10 (mark 80%). That misses. Scored again afterwards, with each polar cell's own permittivity: 7 changes are off by 62%, 72% and 63% of their mean size; the sign is right in 8, 6 and 7 of 10.", "SrTiO₃'s permittivity between ±1 MV/cm at room temperature, from a fit that is probably extrapolated, and which of two directions in rutile a field lowers more, in r²SCAN+rVV10, PBEsol and the LDA: 1 value is off by 39%, 54% and 17%, or with signs 39%, 54% and 17% (mark 30%); the sign is right in 1, 1 and 1 of 1 (mark 100%). That misses.", "Undoped oxides' soft modes at room temperature, in r²SCAN+rVV10, PBEsol and the LDA: 11 values are off by a mean 17%, 27% and 15%, or with signs −14%, −27% and −9% (mark 15%). That misses.", "Undoped oxides' lattice constants at room temperature, in r²SCAN+rVV10, PBEsol and the LDA: 12 values are off by a mean 0.2%, 0.3% and 1.2%, or with signs −0.2%, −0.3% and −1.2% (mark 0.5%). That passes.", "Undoped oxides' optical permittivity, which for the first method is PBEsol's on its structure, in r²SCAN+rVV10, PBEsol and the LDA: 7 values are off by a mean 15%, 16% and 15%, or with signs 15%, 16% and 15% (mark 10%). That misses.", "Undoped oxides' gaps, mostly optical ones, in HSE06, the dielectric-dependent hybrid, r²SCAN+rVV10, PBEsol and the LDA: 18 values are off by a mean 8%, 6%, 29%, 42% and 40%, or with signs −2.6%, 3.0%, −29%, −42% and −40% (mark 10%); 11 changes are off by 38%, 20%, 38%, 48% and 43% of their mean size (mark 50%); the sign is right in 10, 11, 10, 9 and 10 of 11 (mark 80%). That passes.", "A ferroelectric cell's permittivity is that of one frozen domain. So a dopant or strain that makes it more polar can lower it here, and yet raise it at room temperature, by bringing the Curie point nearer. No such permittivity has a check against measurements.", "A finer k-mesh moved a soft mode's force constant by up to 0.1 eV/Å² in rutile, anatase and SrTiO₃, which is about 3% of a permittivity of 100, and 30% of one of 1,000. Equivalent axes can differ by as much. Four cases were repeated whole on finer meshes, which moved their gaps by under 1%.", "In the first 63 repeats in Quantum ESPRESSO, with other potentials, PBEsol's 1/ε differed by a median 3%. Soft crystals differed more: KTaO₃'s permittivity was about 330 here and 2,500 there, and BaO's 109 and 75.", "A doped cell is one arrangement, and not an average over them. So the arrangement, and the cell's shape, can decide the sign of a change, and of a trend with the share.", "The learned potential slightly favours polar forms. Of the first 135 cells that were searched again from another seed, two ended lower, by 1 and 4 meV per formula unit. "], "static_permittivity_along_a_b_c": {"r²SCAN+rVV10": [56.0, 56.0, 24.4], "PBEsol": [63.0, 63.0, 25.9], "LDA": [49.8, 49.8, 24.3]}, "mean_static_permittivity": {"r²SCAN+rVV10": 45.4, "PBEsol": 50.6, "LDA": 41.3}, "optical_permittivity_along_a_b_c": {"PBEsol on the r²SCAN+rVV10 structure": [6.5, 6.5, 5.87], "PBEsol": [6.49, 6.49, 5.87], "LDA": [6.53, 6.53, 5.88]}, "along b (the most polarisable axis in PBEsol)": {"static_permittivity's_numerical_range": {"r²SCAN+rVV10": [54.9, 57.1], "PBEsol": [61.5, 64.7], "LDA": [49.0, 50.6]}, "permittivity_between_fields_of_±1_MV_per_cm": {"r²SCAN+rVV10": 55.2, "PBEsol": 60.8, "LDA": 49.4}, "polarisation_gained_in_each_field_uC_per_cm2": {"r²SCAN+rVV10": [4.8, 4.8], "PBEsol": [5.29, 5.29], "LDA": [4.29, 4.29]}, "energy_stored_in_each_field_J_per_cm3": {"r²SCAN+rVV10": [2.38, 2.38], "PBEsol": [2.61, 2.61], "LDA": [2.13, 2.13]}}, "soft_mode_along_a_b_c_per_cm": {"r²SCAN+rVV10": [242, 242, 325], "PBEsol": [93, 93, 315], "LDA": [243, 243, 332]}, "its_share_of_the_ions'_permittivity": {"r²SCAN+rVV10": [0.59, 0.59, 0.35], "PBEsol": [0.12, 0.12, 0.37], "LDA": [0.57, 0.57, 0.32]}, "the_cell's_lowest_and_highest_optical_vibration_per_cm": {"PBEsol": [58, 847]}, "gap_eV": {"r²SCAN+rVV10": 2.43, "PBEsol": 2.05, "LDA": 1.96, "HSE06": 3.69, "dielectric-dependent hybrid": 3.56}, "dielectric-dependent_hybrid's_share_of_exact_exchange": 0.159, "space_group": {"r²SCAN+rVV10": "P-4m2", "PBEsol": "P-4m2", "LDA": "P-4m2"}, "a_b_c_A": {"r²SCAN+rVV10": [3.788, 3.788, 9.675], "PBEsol": [3.782, 3.782, 9.716], "LDA": [3.753, 3.753, 9.631]}, "angles_deg": {"r²SCAN+rVV10": [90.0, 90.0, 90.0], "PBEsol": [90.0, 90.0, 90.0], "LDA": [90.0, 90.0, 90.0]}, "volume_per_formula_unit_A3": {"r²SCAN+rVV10": 34.71, "PBEsol": 34.75, "LDA": 33.92}, "mean_polar_shift_of_Ti_along_a_b_c_A": {"r²SCAN+rVV10": [0.0, 0.0, 0.0], "PBEsol": [0.0, 0.0, 0.0], "LDA": [0.0, 0.0, 0.0]}, "what_explains_them_in_r²SCAN+rVV10": {"by_element": {"Ti": {"mean_bond_A": 1.946, "shortest_bond_A": 1.85, "coordination": 5.9, "largest_shift_A": 0.07, "mean_PBEsol_born_charge_along_a_b_c_e": [6.54, 6.54, 5.49]}, "Zn": {"mean_bond_A": 2.026, "shortest_bond_A": 1.985, "coordination": 5.4, "largest_shift_A": 0.0, "mean_PBEsol_born_charge_along_a_b_c_e": [2.65, 2.65, 2.86]}, "Ta": {"mean_bond_A": 1.971, "shortest_bond_A": 1.927, "coordination": 5.9, "largest_shift_A": 0.05, "mean_PBEsol_born_charge_along_a_b_c_e": [6.54, 6.54, 6.78]}, "O": {"largest_shift_A": 0.22, "mean_PBEsol_born_charge_along_a_b_c_e": [-3.15, -3.15, -2.74]}}, "framework's_bonds": {"ideal": 96, "lost": 0, "new": 0}, "valence_edge": {"over_the_mean_potential_at_the_oxygen_cores_eV": 122.47, "elements'_shares": {"O": 0.68, "Zn": 0.23, "Ta": 0.06}}, "conduction_edge": {"over_the_mean_potential_at_the_oxygen_cores_eV": 124.9, "elements'_shares": {"Ti": 0.97}}}, "changes": {"from": "anatase TiO₂, stress-free", "1000 over the mean static permittivity": {"r²SCAN+rVV10": 1.0, "PBEsol": 0.4, "LDA": 1.8, "methods_agree_on_the_sign": "too close to tell"}, "the permittivity between fields of ±1 MV/cm along the most polarisable axis": {"r²SCAN+rVV10": -2.1, "PBEsol": -1.8, "LDA": -3.7, "methods_agree_on_the_sign": "yes"}, "the gap, in eV": {"r²SCAN+rVV10": -0.12, "PBEsol": -0.09, "LDA": -0.15, "HSE06": 0.0, "dielectric-dependent hybrid": 0.06, "methods_agree_on_the_sign": "no"}}, "r²SCAN+rVV10_structure": {"cell_A": [[7.576, 0.0, 0.0], [0.0, 7.576, 0.0], [0.0, 0.0, 9.675]], "fractional_positions": {"Ti": "0.0077 0.0000 0.0046; 0.2500 0.2423 0.4954; 0.0014 0.2486 0.2500; 0.9977 0.5000 0.0069; 0.2500 0.7577 0.4954; 0.0014 0.7514 0.2500; 0.4923 0.0000 0.0046; 0.7500 0.2523 0.4931; 0.4986 0.2486 0.2500; 0.5023 0.5000 0.0069; 0.7500 0.7477 0.4931; 0.4986 0.7514 0.2500; 0.7500 0.5000 0.7500", "Zn": "0.2500 0.0000 0.7500", "Ta": "0.2500 0.5000 0.7444; 0.7500 0.0000 0.7556", "O": "0.9968 0.0000 0.2122; 0.2500 0.2530 0.6968; 0.9986 0.2523 0.4544; 0.2500 0.0000 0.9811; 0.2500 0.0000 0.5189; 0.9977 0.2514 0.0456; 0.2500 0.2532 0.2878; 0.9970 0.0000 0.8032; 0.9975 0.5000 0.2072; 0.2500 0.7470 0.6968; 0.9986 0.7477 0.4544; 0.2500 0.5000 0.9572; 0.2500 0.5000 0.5361; 0.9977 0.7486 0.0456; 0.2500 0.7468 0.2878; 0.9979 0.5000 0.7943; 0.5032 0.0000 0.2122; 0.7500 0.2521 0.7057; 0.5014 0.2523 0.4544; 0.7500 0.0000 0.9639; 0.7500 0.0000 0.5428; 0.5023 0.2514 0.0456; 0.7500 0.2525 0.2928; 0.5030 0.0000 0.8032; 0.5025 0.5000 0.2072; 0.7500 0.7479 0.7057; 0.5014 0.7477 0.4544; 0.7500 0.5000 0.9562; 0.7500 0.5000 0.5438; 0.5023 0.7486 0.0456; 0.7500 0.7475 0.2928; 0.5021 0.5000 0.7943"}}, "run_times": ["a search with the learned potential PET-MAD (48 atoms): 251 s on 16 vCPUs (AMD EPYC).", "a search with the learned potential PET-MAD (48 atoms): 300 s on 32 vCPUs (AMD EPYC).", "PBEsol relaxation in VASP, 7 runs (48 atoms): 181 to 596 s each on 32 vCPUs (AMD EPYC, Intel Xeon).", "PBEsol forces on displaced atoms in VASP, 2 runs (48 atoms): 1,808 to 2,473 s each on 32 vCPUs (AMD EPYC, Intel Xeon).", "r²SCAN+rVV10 relaxation in VASP, 2 runs (48 atoms): 943 to 1,368 s each on 32 vCPUs (AMD EPYC).", "PBEsol permittivity and Born charges by perturbation theory in VASP, 2 runs (48 atoms): 2,274 to 3,290 s each on 32 vCPUs (AMD EPYC).", "r²SCAN+rVV10 forces on displaced atoms in VASP, 3 runs (48 atoms): 705 to 1,997 s each on 32 vCPUs (AMD EPYC, Intel Xeon).", "r²SCAN+rVV10 forces on a crystal that slides across the grid in VASP, 2 runs (48 atoms): 426 to 997 s each on 16 vCPUs (AMD EPYC, Intel Xeon).", "r²SCAN+rVV10 relaxation under constant forces in VASP (48 atoms): 1,524 s on 32 vCPUs (AMD EPYC).", "r²SCAN+rVV10 levels on a fine mesh in VASP (48 atoms): 1,440 s on 32 vCPUs (AMD EPYC).", "PBEsol relaxation under constant forces in VASP (48 atoms): 278 s on 32 vCPUs (Intel Xeon).", "PBEsol levels on a fine mesh in VASP, 2 runs (48 atoms): 941 to 1,229 s each on 32 vCPUs (AMD EPYC).", "LDA relaxation in VASP (48 atoms): 566 s on 32 vCPUs (Intel Xeon).", "LDA forces on displaced atoms in VASP, 2 runs (48 atoms): 348 to 1,160 s each on 32 vCPUs (AMD EPYC).", "LDA permittivity and Born charges by perturbation theory in VASP (48 atoms): 1,807 s on 32 vCPUs (AMD EPYC).", "LDA relaxation under constant forces in VASP (48 atoms): 382 s on 32 vCPUs (AMD EPYC).", "LDA levels on a fine mesh in VASP (48 atoms): 1,053 s on 32 vCPUs (AMD EPYC).", "HSE06 single point in VASP (48 atoms): 3,140 s on 32 vCPUs (AMD EPYC).", "dielectric-dependent hybrid single point in VASP (48 atoms): 1,849 s on 32 vCPUs (AMD EPYC)."]}